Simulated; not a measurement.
{"formula": "Dy3CuGeS7", "space_group": "P6_3", "property": "band gap", "method": {"name": "HSE06, without phonons or spin–orbit coupling", "program": "our DFT code", "known_error": "In our tests on 80 compounds of Cu or Ag, HSE06 missed the measured gap by 0.35 eV on average, and was usually too narrow."}, "notes": ["HSE06's band edges were sought on its k-mesh, at points where the ground state's bands lie at or near their edges, and where its own levels pointed to a narrower gap. So a place that symmetry doesn't fix is usually taken from those bands, and is only rough.", "Real 4f levels can lie within the gap, and absorb light below it.", "Coordinates of k are in the reciprocal axes of the conventional cell.", "The remaining notes are on the crystal's structure and ground state.", "Dy is calculated as trivalent, with its 4f electrons held in the core, so their moment and levels are left out. Its PAW file is pslibrary's, regenerated with an added f projector that was set by agreement with VASP."], "structure": {"cell": {"a": 9.822, "c": 5.837}, "sites": [["Dy", "6c", 0.1357, 0.3582, 0], ["Cu", "2a", 0, 0, 0.0665], ["Ge", "2b", "1/3", "2/3", 0.4181], ["S", "2b", "1/3", "2/3", 0.7933], ["S", "6c", 0.1013, 0.2586, 0.5451], ["S", "6c", 0.0982, 0.577, 0.2587]], "relaxed_in": "r²SCAN", "starting_structure": "a calculated one from the Materials Project"}, "values": {"band_gap_eV": 2.85, "gap_type": "direct", "valence_top_at": "near k = (0, 0, 0.34)", "conduction_bottom_at": "near k = (0, 0, 0.34)", "least_direct_gap_eV": 2.85}, "ground_state": {"method": "r²SCAN", "program": "our DFT code", "energy_above_hull_meV_per_atom": 0, "band_gap_eV": 2.13, "magnetic_order_without_4f_moments": "none"}, "run_times": {"this_property": ["Our DFT code, HSE06 single point with band energies (24 atoms, 36 k-points, bands at 5 k-points): 7.1 min on 16 vCPUs (AMD EPYC)."]}}